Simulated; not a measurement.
{"formula": "Au6In2Sn", "space_group": "C2/m", "property": "Mössbauer parameters", "of": {"nucleus": "119Sn"}, "method": {"name": "r²SCAN", "program": "dft", "known_error": "In our tests its isomer shifts missed 27 measured ones by 0.12 mm/s on average, and its splittings were typically a quarter off, and too large for tin(II)."}, "notes": ["The parameters are for atoms at rest. Velocities are for the γ ray of 23.87 keV. The splitting has the sign of eQVzz, for the excited level's tabulated quadrupole moment Q of −132 mb (Stone, IAEA, INDC(NDS)-0833, 2021).", "The isomer shift is against CaSnO₃ or SnO₂, from the density at the nucleus by a straight line that is fitted to the measured shifts of 27 sites. How well it ranks similar crystals hasn't been tested.", "Spin–orbit coupling is left out, which can move the gradients at and beside Au, In and Sn. In our tests it moved some heavy elements' by next to nothing, and Bi's in Bi₂Se₃ by over half."], "values": {"sites": {"Sn": {"isomer_shift_mm_per_s": 2.25, "quadrupole_splitting_mm_per_s": -1.58, "Vzz_1e21_V_per_m2": 18.1, "asymmetry": 0.58, "Vzz_axis": "along b"}}}, "structure": {"cell": {"a": 4.897, "b": 17.069, "c": 4.901, "beta": 118.35}, "sites": [["Au", "4i", 0.3345, 0, 0.1661], ["Au", "8j", 0.1663, 0.1648, 0.332], ["In", "4g", 0, 0.3291, 0], ["Sn", "2c", 0, 0, 0.5]], "relaxed_in": "r²SCAN", "starting_structure": "a calculated one from the Alexandria database"}, "ground_state": {"method": "r²SCAN", "program": "dft", "energy_above_hull_meV_per_atom": 39, "magnetic_order": "none"}, "notes_on_the_results": {"notes": ["By Löwdin's projections, Sn's valence shell holds 1.66 s and 2.77 p electrons, of which the p orbital along the axis of Vzz holds 0.78 electrons, and the two across it 1.00 each on average. These counts move charge from anions to cations, so they compare only between sites with like neighbours, and to about 0.03 electron. In our tests such counts followed large changes of a gradient, but not always those of about 10%. In a few test crystals an s electron was worth about +3.6 mm/s of shift, and a p electron −0.4."]}, "run_times": {"this_property": ["r²SCAN single point with electric field gradients, 2 runs (9 atoms): 25 s (1,260 k-points) and 39 s (2,560 k-points) on 16 vCPUs (AMD EPYC).", "r²SCAN single point (9 atoms, 480 k-points): 19 s on 16 vCPUs (AMD EPYC).", "Together these used 22 vCPU-minutes."]}}